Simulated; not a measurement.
{"formula": "CsKFe2S4", "space_group": "C2", "property": "band gap", "method": {"name": "HSE06, without phonons or spin–orbit coupling", "program": "dft", "known_error": "In our tests on 44 magnetic insulators of 3d metals, HSE06 missed the measured gap, mostly an edge of absorption, by 0.7 eV on average, and was usually too wide."}, "notes": ["The least direct gap is taken within one spin.", "HSE06 can open a false gap in a magnetic chalcogenide, pnictide or intermetallic compound of V, Cr, Fe, Co or Ni that is really a metal, or make a real gap far too wide: in one of our tests three times the measured one.", "Coordinates of k are in the reciprocal axes of the conventional cell.", "The remaining notes are on the crystal's structure and ground state.", "r²SCAN+rVV10 can choose the wrong magnetic order, or give one to a crystal that really has none."], "structure": {"cell": {"a": 7.189, "b": 11.79, "c": 5.448, "beta": 112.12}, "sites": [["Cs", "2a", 0, 0, 0], ["K", "2b", 0, 0.2888, 0.5], ["Fe", "2a", 0, 0.6466, 0], ["Fe", "2b", 0, 0.6512, 0.5], ["S", "4c", 0.1837, 0.5419, 0.3455], ["S", "4c", 0.1941, 0.7518, 0.8499]], "relaxed_in": "r²SCAN+rVV10", "starting_structure": "a calculated one from the Open Quantum Materials Database"}, "values": {"band_gap_eV": 2.48, "gap_type": "between opposite spins", "valence_top_at": "zone-boundary point k = (0, 0, 0.5)", "conduction_bottom_at": "zone-boundary point k = (0, 1, 0)", "least_direct_gap_eV": 2.67, "least_direct_gap_at": "zone-boundary point k = (0, 0, 0.5)"}, "ground_state": {"method": "r²SCAN+rVV10", "program": "dft", "energy_above_hull_meV_per_atom": 14, "band_gap_eV": 1.24, "magnetic_order": "ferrimagnetic"}, "notes_on_the_results": {"notes": ["The valence top is in the spin of the positive moments, and the conduction bottom in the other.", "The remaining notes are on the crystal's structure and ground state.", "Its opposed Fe moments are equal, as in an antiferromagnet, and it counts as ferrimagnetic only because no symmetry relates their sites."]}, "run_times": {"this_property": ["HSE06 single point with band energies (8 atoms, 30 k-points, bands at 4 k-points, spin-polarised): 33 s on 16 vCPUs (Intel Xeon)."]}}